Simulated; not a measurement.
{"formula": "Li2Te2O5", "space_group": "P2_1/c", "property": "refractive index and optical absorption", "method": {"name": "r²SCAN+rVV10 by independent particles, moved to HSE06's gap, without excitons, local fields, phonons or spin–orbit coupling", "program": "dft", "known_error": "In our tests on 54 crystals with direct gaps over 1.2 eV, it missed the refractive index measured below the gap by 3% on average, while Abbe numbers were about a quarter too high, and absorption near the edge was often only half the measured."}, "notes": ["Local fields would lower the index and the absorption most for light polarised perpendicular to its layers. In our tests on four layered semiconductors, that index less the one within the layers was 0.2 to 0.6 too high, so a large birefringence may be half the real one, and a small one many times too small or of the wrong sign. If p, d or f levels of Te form a band edge, spin–orbit coupling mixes them, which can brighten a weak or forbidden transition, though not one that parity forbids.", "The remaining notes are on the crystal's structure and ground state.", "The gap in r²SCAN+rVV10 is typically 20 to 30% too narrow, by our tests."], "structure": {"cell": {"a": 10.273, "b": 4.66, "c": 12.115, "beta": 123.03}, "sites": [["Li", "4e", 0.075, 0.2129, 0.4883], ["Li", "4e", 0.0767, 0.6952, 0.8266], ["Te", "4e", 0.3065, 0.1873, 0.8773], ["Te", "4e", 0.3065, 0.6901, 0.6526], ["O", "4e", 0.1105, 0.2261, 0.3427], ["O", "4e", 0.1125, 0.7156, 0.0069], ["O", "4e", 0.2402, 0.6745, 0.2912], ["O", "4e", 0.244, 0.1769, 0.1726], ["O", "4e", 0.3832, 0.5085, 0.5475]], "relaxed_in": "r²SCAN+rVV10", "starting_structure": "a measured one from the Crystallography Open Database"}, "values": {"refractive_index_at_long_wavelengths": 1.98, "electronic_permittivity": 3.93, "refractive_index_at_589_nm": 2.04, "refractive_index_at_589_nm_by_polarisation": {"nearly perpendicular to the bc plane": 1.94, "along b": 2.01, "at 3° from c": 2.15}, "birefringence_at_long_wavelengths": 0.179, "birefringence_at_589_nm": 0.205, "abbe_number": 26, "onset_of_direct_absorption_at_1_per_μm_eV": 4.56, "onset_above_band_gap_eV": 0.11, "onset_of_direct_absorption_at_10_per_μm_eV": 4.87, "direct_absorption_at_589_nm_per_μm": 0, "efficiency_of_an_ideal_solar_cell_0.5_μm_thick_by_direct_absorption_percent": 0.0}, "ground_state": {"method": "r²SCAN+rVV10", "program": "dft", "energy_above_hull_meV_per_atom": 0, "magnetic_order": "none"}, "notes_on_the_results": {"notes": ["Every transition is moved up by 0.90 eV, which makes the least direct gap 4.45 eV, as in HSE06. That is also its band gap.", "The transition across r²SCAN+rVV10's least direct gap, at Γ, is forbidden or nearly so: its Kane energy 2|p|²/m is under 0.01 eV. The first transition at that point whose mean Kane energy is 1 eV or more lies 0.85 eV higher.", "The polarisations' onsets lie close together: their spread, from where one reaches 1 per μm to where all do, is 0.08 eV.", "Up to 11 eV, the mean ε₂, smoothed by 0.1 eV, has a peak of 6.5 at 6.6 eV.", "The onsets share the error of HSE06's gap. In our tests on crystals other than halides to which it gave 4 to 6 eV, HSE06 missed 14 measured band gaps by 0.4 eV on average, nearly always too narrow, and 28 edges of absorption by as much, either way."]}, "run_times": {"this_property": ["HSE06 single point with band energies (36 atoms, 12 k-points, bands at 6 k-points): 26 s on 16 vCPUs (AMD EPYC).", "r²SCAN+rVV10 single point with independent-particle optics (36 atoms, 36 k-points, 18-point k-mesh for the optics, 241 bands, k·p interpolation between the k-points): 46 s on 16 vCPUs (AMD EPYC).", "r²SCAN+rVV10 single point with independent-particle optics (36 atoms, 36 k-points, 1 k-point for the optics, 61 empty bands): 23 s on 16 vCPUs (AMD EPYC).", "Together these used 25 vCPU-minutes."]}}